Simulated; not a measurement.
{"formula": "Tl4Y3NpTe8", "space_group": "R-3m", "property": "altermagnetism and spin splitting", "method": {"name": "r²SCAN+rVV10", "program": "dft", "known_error": "Its classing of a given order agreed with a second analysis for all 137 antiferromagnets in our tests, so it is as sure as the calculated order and structure."}, "notes": ["These values belong to the calculated collinear order, which may well not be the real one, and another order would have others.", "The values leave out spin–orbit coupling.", "The remaining notes are on the crystal's structure and ground state.", "A partly filled 5f shell has several states in r²SCAN, and a calculation can end in one that is up to 0.1 eV per atom above the lowest, with another gap and another ranking of the magnetic orders.", "The moments on neptunium are the spins alone, without the orbital moment, which opposes the spin and is usually as large or larger. The real moments on neptunium, and their order, may be quite different, or they may vanish.", "The ground state's band edges weren't searched for again with spin–orbit coupling, so its gap with that may be too wide. The ground state's two gaps alone don't show whether spin–orbit coupling has inverted the bands.", "With moments on an open 5f shell, the gap in r²SCAN+rVV10 was typically one to two thirds of HSE06's in our tests, both without spin–orbit coupling, which may narrow them.", "With spin–orbit coupling a gap in r²SCAN+rVV10 is usually too narrow, unless the bands are inverted, so it needn't be nearer the real one than the gap without.", "r²SCAN+rVV10 can choose the wrong magnetic order, or give one to a crystal that really has none."], "caution": "The crystal's structure or ground state is in some doubt; see the notes after the results.", "structure": {"cell": {"a": 8.891, "c": 24.205}, "sites": [["Tl", "3a", 0, 0, 0], ["Tl", "9e", 0.5, 0, 0], ["Y", "9d", 0.5, 0, 0.5], ["Np", "3b", 0, 0, 0.5], ["Te", "6c", 0, 0, 0.2384], ["Te", "18h", 0.1639, 0.8361, 0.0942]], "relaxed_in": "r²SCAN+rVV10", "starting_structure": "a calculated one from the Alexandria database"}, "values": {"is_altermagnet": false, "largest_spin_moment_within_a_sphere_μB": 3.82}, "ground_state": {"method": "r²SCAN+rVV10", "program": "dft", "energy_above_hull_meV_per_atom": 2, "magnetic_order": "antiferromagnetic", "kind_of_order_is_decided_in_this_method": false}, "notes_on_the_results": {"notes": ["In the calculated order, spins are parallel out to 8.89 Å, and opposed in all of the Np–Np pairs at 9.56 Å and in all at 13.06 Å. The real crystal's pattern can be another.", "It isn't an altermagnet, since a translation takes one spin's atoms to the other's, which makes the two spins' bands the same at every k-point. None of the orders that were searched is one.", "The remaining notes are on the crystal's structure and ground state.", "The magnetic order is undecided, since the lowest states are too close to rank with confidence. The spins lie 8.9 Å or more apart and hardly couple, so they would be paramagnetic at all but the lowest temperatures."]}}